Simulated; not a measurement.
{"formula": "CdAs2", "space_group": "I4_122", "property": "point defect", "of": {"defect": "S on As's site"}, "method": {"name": "HSE06 supercell at one k-point, with the atoms held where r²SCAN+rVV10 left them after a search in PBEsol, and corrected for its size", "program": "VASP 6.6.1, with our DFT code for the band gap and the permittivities, and pydefect 0.10.1 for the correction", "known_error": "Twenty donors' levels were 0.13 eV from measured ones on average, but the eight deeper than 0.1 eV were 0.3 off and the worst 1.2."}, "notes": ["Charges from +1 to −1 were calculated, in a supercell of 48 atoms whose images lie 11.3 Å apart. There, at one mean-value k-point, away from Γ, VASP relaxed nine defect structures with PBEsol, and then, with r²SCAN+rVV10, the best at each charge that the defect held. A relaxation stops, often at its first step in the second functional, once it is predicted to gain under 4 meV more in the first or 8 meV in the second, and that gain is counted. One that runs out of steps may have up to 50 meV left. The size correction (after Kumagai and Oba) uses a static permittivity of 17.2 to 18.6 by axis.", "A DX centre isn't ruled out, since the search has missed that deep state of charge −1 in other such donors. Only the nearest neighbours are listed, so longer bonds may be left out.", "A shallow level's depth isn't the hybrid's own, since the model takes its mass and permittivity from the study in r²SCAN."], "caution": "Some of these results are doubtful; see the notes after them.", "structure": {"cell": {"a": 7.981, "c": 4.691}, "sites": [["Cd", "4a", 0, 0, 0], ["As", "8f", 0.4396, 0.25, 0.125]], "relaxed_in": "r²SCAN+rVV10", "starting_structure": "a calculated one from the Materials Project"}, "values": {"host_band_gap_eV": 0.93, "stable_charges": [1, 0], "further_charges_may_be_stable": true, "transition_levels": [{"charges": "+1/0", "above_valence_band_eV": 0.93, "below_conduction_band_eV": 0.0, "kind": "shallow donor"}]}, "ground_state": {"method": "r²SCAN+rVV10", "program": "our DFT code", "energy_above_hull_meV_per_atom": 0, "magnetic_order": "none"}, "notes_on_the_results": {"notes": ["VASP then ran HSE06 on two of the defect's structures and on the perfect cell, with the atoms held. Those are the states that were stable in r²SCAN or might become so, and the hybrid hasn't tested any other charge. The valence-band top is the perfect cell's highest level, moved by r²SCAN's step from its k-point to the true top, and the gap of 0.9 eV is HSE06's by our DFT code.", "As the Fermi level rises through the gap, the defect's charge goes from +1 to 0. (+1/0) is shallow: no deeper state of its electron was found, and a hydrogen-like model with a calculated band mass of 0.23 free-electron masses binds it by under 0.01 eV. No negative state was found to be stable in the gap.", "Counting from the valence-band top, the study from r²SCAN+rVV10's energies, in the same gap, has (+1/0) shallow, under 0.01 eV from the conduction-band bottom by a hydrogen-like model.", "At a charge of +1, it has 2 As at 2.32 Å and 2 Cd at 2.84 Å, where As had 2 As at 2.44 Å and 2 Cd at 2.70 Å.", "In HSE06 some of the charge is in a band at a charge of 0, so that state is left out.", "These further numbers aren't settled. A state at a charge of 0 isn't counted, since some of the charge is in a band. If it is counted, then by HSE06's own states, at +1 and 0, (+1/0) lies 0.71 eV inside the conduction band. The energy of so spread an electron depends on the cell. At its one k-point, the perfect crystal's lowest empty level lies 1.01 eV above the conduction-band bottom, and the electron gains up to 0.11 eV by exchange with itself.", "The remaining notes are on the crystal's structure and ground state.", "At its size, the gap in r²SCAN+rVV10 is typically 20 to 40% too narrow, by our tests, and can be under half the real one."]}, "run_times": {"this_property": ["Our DFT code, r²SCAN single point, 2 runs (6 atoms): 3 s (81 k-points) and 14 s (256 k-points) on 4 vCPUs (AMD EPYC).", "Our DFT code, r²SCAN single point with band energies, 3 runs (6 atoms): from 12 s (160 k-points, bands at 6 k-points) to 20 s (160 k-points, bands at 84 k-points) on 4 vCPUs (AMD EPYC), summing to 46 s.", "Our DFT code, HSE06 single point with band energies (6 atoms, 6×6×6 k-mesh, bands at 3 k-points): 85 s on 16 vCPUs (AMD EPYC).", "Our DFT code, r²SCAN DFPT Γ-point phonons, permittivity and Born charges with their ground state (6 atoms, 160 k-points, 1,215-point k-mesh for the density and further k-points of its own for the field's response): 59 s on 16 vCPUs (AMD EPYC).", "pydefect, finite-size charge corrections, 9 runs: 2 to 3 s each on 4 vCPUs (Intel Xeon), summing to 20 s.", "Its runs, timed or not, include those on the perfect crystal, and the semilocal search for the defect's structures."]}}